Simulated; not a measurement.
{"formula": "Ba3CaGe2O6", "space_group": "P-3m1", "property": "large polarons", "method": {"name": "r²SCAN, by Fröhlich's model and Feynman's solution of it, from the band masses, the Born charges and the vibrations at Γ", "program": "dft", "known_error": "In our tests on six simple semiconductors and halides, the electrons' coupling lay within 20% of the value that follows from measurements in five (listed by Devreese, arXiv:cond-mat/0004497) and was half of it in CuCl (whose measured phonon we took from memory), and holes, edges of d or f bands and compounds of Pb, Bi or Po weren't tested."}, "notes": ["Masses are in electron masses, at the polar phonons' energy from each band edge, and α is the Fröhlich coupling. The model leaves out short-range forces, which can trap a carrier whatever its α.", "The remaining notes are on the crystal's structure and ground state.", "The gap in r²SCAN is typically 20 to 30% too narrow, by our tests."], "caution": "Some of these results are doubtful; see the notes after them.", "values": {"electron_frohlich_coupling": null, "electron_polaron_binding_meV": null, "electron_polaron_mass_m_e": null, "hole_frohlich_coupling": null, "hole_polaron_binding_meV": null, "hole_polaron_mass_m_e": null, "mean_longitudinal_polar_phonon_meV": null}, "structure": {"cell": {"a": 5.935, "c": 6.988}, "sites": [["Ba", "1a", 0, 0, 0], ["Ba", "2d", "1/3", "2/3", 0.357], ["Ca", "1b", 0, 0, 0.5], ["Ge", "2d", "1/3", "2/3", 0.8306], ["O", "6i", 0.1782, 0.8218, 0.6976]], "relaxed_in": "r²SCAN", "starting_structure": "a guess, made by putting other elements into another crystal's structure, and relaxing or resizing it with learned potentials"}, "ground_state": {"method": "r²SCAN", "program": "dft", "energy_above_hull_meV_per_atom": 0, "magnetic_order": "none"}, "notes_on_the_results": {"notes": ["A vibration at Γ is too near zero to tell whether the crystal would distort. It lies at 14i cm⁻¹, and its kinetic energy is 100% O.", "ε∞ is 4.19. What follows is for the undistorted crystal, and leaves out any vibration that stays imaginary with the long wave's own field. By the others, 1/ε∞ − 1/ε₀, as a mean over directions, is 0.178. The longitudinal polar modes that screen most lie between 18 and 85 meV. One mean stands for them only roughly. Of all this, only ε∞ counts as a value.", "Electrons, at A: the conductivity mass is 1.0, and α uses ⟨√m⟩² = 1.0, over 2 bands. Summed over the polar modes, α is 3.35, and with a mean phonon of 43 meV the length √(ħ/2mω) is 9.3 Å. The polaron is bound by 150 meV, and its mass is 2.2. The bands' mixing, which is left out, would make the polaron heavier. By direction and band, the masses run from about 0.52 to 3.0 or more, so one mass stands for them only roughly. Another valley at K, 0.08 eV further from the gap, is left out. None of these numbers for the electrons counts as a value, since the crystal may distort.", "Holes, at Γ: the conductivity mass is 1.0, and α uses ⟨√m⟩² = 1.1. Summed over the polar modes, α is 3.42, and with a mean phonon of 43 meV the length √(ħ/2mω) is 9.1 Å. The polaron is bound by 153 meV, and its mass is 2.4. None of these numbers for the holes counts as a value, since the crystal may distort."]}, "run_times": {"this_property": ["r²SCAN DFPT Γ-point phonons, permittivity and Born charges with their ground state (12 atoms, 100 k-points, further k-points of its own for the field's response): 37 s on 16 vCPUs (AMD EPYC).", "r²SCAN single point with band energies, 5 runs (12 atoms, 4×4×4 k-mesh): from 9 s (bands at 4 k-points) to 16 s (bands at 56 k-points) on 4 vCPUs (AMD EPYC), summing to 60 s.", "Together these used 14 vCPU-minutes."]}}